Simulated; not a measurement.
{"formula": "TaFe4Al3", "space_group": "P4/mmm", "property": "Bader charges", "method": {"name": "r²SCAN, with Bader's analysis of the density", "program": "our DFT code", "known_error": "In our tests on over 100 crystals, our DFT code's and VASP's mean charges of an element differed by 0.01 e in the median, and by about 0.3 e at most, in perchlorates, where our DFT code's match a calculation with all the electrons."}, "notes": ["Sites are numbered by element in the order of the structure's list, and are given only where an element's atoms differ by 0.05 e or more.", "A Bader charge is not an oxidation state: in a salt it's usually smaller, and in an alloy it also counts how the atoms share the space.", "Our own script averages the atoms' charges, and gives any maximum of the density on a bond between two like atoms of a non-metal or metalloid to those atoms.", "Electrons between the atoms, as in an electride, count as an atom's unless the density has a maximum there.", "The values leave out spin–orbit coupling.", "The remaining notes are on the crystal's structure and ground state.", "r²SCAN puts the magnetic metals Cr, Fe and Co too low in energy beside many of their compounds, so one that has been made can seem unstable, most of all where that element is among its competing phases.", "r²SCAN can give a metal moments that are too large, or that the real one lacks, and can choose the wrong order."], "caution": "The crystal's structure or ground state is in some doubt; see the notes after the results.", "values": {"mean_charges_e": {"Ta": 0.92, "Fe": -1.34, "Al": 1.48}, "charges_of_unlike_sites_e": {"Fe1": -1.19, "Fe2": -1.49, "Al1": 1.71, "Al2": 1.37}, "mean_basin_volumes_Å3": {"Ta": 13.9, "Fe": 16.7, "Al": 7.4}}, "structure": {"cell": {"a": 3.031, "c": 11.198}, "sites": [["Ta", "1a", 0, 0, 0], ["Fe", "2h", 0.5, 0.5, 0.1326], ["Fe", "2h", 0.5, 0.5, 0.3872], ["Al", "1b", 0, 0, 0.5], ["Al", "2g", 0, 0, 0.2565]], "relaxed_in": "r²SCAN", "starting_structure": "a calculated one from the Alexandria database"}, "ground_state": {"method": "r²SCAN", "program": "our DFT code", "energy_above_hull_meV_per_atom": 83, "magnetic_order": "antiferromagnetic"}, "notes_on_the_results": {"notes": ["The remaining notes are on the crystal's structure and ground state.", "In its magnetic order, a distortion strains the crystal by up to 2.4%, which is averaged out in the structure that is given."]}, "run_times": {"this_property": ["Our DFT code, r²SCAN single point with Bader charges (16 atoms, 512 k-points, spin-polarised): 37 s on 16 vCPUs (AMD EPYC)."]}}